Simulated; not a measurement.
{"formula": "TlMgRu2O8", "space_group": "C2/m", "property": "orbital make-up of the electronic states", "method": {"name": "r²SCAN, with Löwdin's projections of the states", "program": "our DFT code", "known_error": "In our tests on 61 crystals, our DFT code and VASP agreed within 0.05 eV on a centre and 1 point on a share nine times in ten, but another choice of orbitals often changes a share by 10 to 60% of itself, and typically moves a centre by 0.1 eV, or by 0.3 for an early metal's d and 0.7 for a metal's p."}, "notes": ["Our DFT code projects the states on free atoms' orbitals, made orthogonal by Löwdin's method, and our own script averages over energy, so counts and shares are approximate.", "A shell's centre is the mean energy of the middle 80% of its filled states, over all its element's atoms, and its marks are the means around their 10% and 90% points. Its count includes its share of the bonds, so a formally empty shell has one too.", "What a shell has below the lowest energy that is counted, as in the 2s bands of N, O and F, is left out, so its count can be short.", "Energies are from the Fermi level, and states are counted down to −12 eV, or −17 for Tl 6s. A shell may have gaps between its marks, so its centre is a mean and needn't be a level. Weight in a distant band can pull a mark far out, and the centre too.", "Densities of states are of both spins, and are converged to about 5%, except beside narrow peaks and in dips. Those at the Fermi level are averaged over about 0.1 eV, so beside a steep edge they take in its tail.", "The rest of the states lies in shells that aren't named, such as most elements' outer s, or in no orbital, as between the atoms. Most metals' empty p shells aren't projected on, so their neighbours' counts and shares take in part of that weight.", "These states are calculated without spin–orbit coupling, which would split Tl 6p.", "The remaining notes are on the crystal's structure and ground state.", "Without a U, r²SCAN can turn an insulating oxide or halide with moments into a metal.", "The magnetic orders were compared without spin–orbit coupling, which is strong on Ru, and can change which is lowest.", "r²SCAN can give a metal moments that are too large, or that the real one lacks, and can choose the wrong order."], "values": {"filled_shells": {"Tl 6s": {"electrons_per_atom": 1.9, "centre_eV": -3.71, "lower_mark_eV": -6.7, "upper_mark_eV": -2.0}, "Tl 6p": {"electrons_per_atom": 0.4, "centre_eV": -4.66, "lower_mark_eV": -7.2, "upper_mark_eV": -1.3}, "Ru 4d": {"electrons_per_atom": 5.3, "centre_eV": -6.43, "lower_mark_eV": -7.4, "upper_mark_eV": -2.0}, "O 2p": {"electrons_per_atom": 4.7, "centre_eV": -4.28, "lower_mark_eV": -7.1, "upper_mark_eV": -2.2}}, "states_at_the_fermi_level_per_eV_per_atom": 0.3, "mean_states_per_eV_per_atom_in_ranges_from_the_fermi_level": {"−1.5 to 0 eV": 0.17, "−0.3 to 0 eV": 0.46, "0 to 0.3 eV": 0.27, "0 to 1.5 eV": 0.28}, "shares_at_the_fermi_level_percent": {"O 2p": 58, "Ru 4d": 36, "Tl 6p": 2, "Tl 6s": 2, "the rest": 2}, "states_at_the_fermi_level_per_eV_per_atom_of_its_element": {"Tl 6s": 0.059, "Tl 6p": 0.059, "Ru 4d": 0.66, "O 2p": 0.26}}, "structure": {"cell": {"a": 8.714, "b": 5.79, "c": 7.8, "beta": 94.96}, "sites": [["Tl", "2a", 0, 0, 0], ["Mg", "2c", 0, 0, 0.5], ["Ru", "4i", 0.3791, 0, 0.7098], ["O", "4i", 0.2343, 0, 0.5419], ["O", "4i", 0.3154, 0, 0.9134], ["O", "8j", 0.0107, 0.2476, 0.3084]], "relaxed_in": "r²SCAN", "starting_structure": "a calculated one from the Alexandria database"}, "ground_state": {"method": "r²SCAN", "program": "our DFT code", "energy_above_hull_meV_per_atom": 124, "magnetic_order": "ferromagnetic"}, "notes_on_the_results": {"notes": ["Within 1.5 eV of the Fermi level the density of states, per eV and atom and averaged over about 0.1 eV, is highest (0.66) at +1.05 eV. It stays above half of that from +0.73 to +1.23 eV. Unaveraged, it is under 0.002, as in a gap or a very light band, from about −1.73 to −0.68 eV."]}, "run_times": {"this_property": ["Our DFT code, r²SCAN single point with density of states (12 atoms, 320 k-points, 1,764-point k-mesh for the density of states, spin-polarised): 2.5 min on 16 vCPUs (Intel Xeon)."]}}